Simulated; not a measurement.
{"material": "amorphous Nb₀.₅Zr₀.₅O₁.₃₇N₀.₅₉ on monolayer WSe₂", "family": "amorphous insulators on monolayer channels", "design": {"channel": "WSe2", "host": "Nb", "guest": "Zr", "share": 0.5, "nitrogen": 0.3}, "what": "one periodic stack of partly crystallised Nb₀.₅Zr₀.₅O₁.₃₇N₀.₅₉ and monolayer WSe₂, with two interfaces", "formula": "Nb20W12Zr20H8N24O58Se24", "method": "A stack is periodic, with one perfect trigonal prismatic sheet of 12 formula units between the two faces of a film of the insulator. The film was melted and quenched alone by the learned potential PET-MAD, with every mass set to 25 u, and four hydrogens on each face, which extra anions balance (two H₂O in an oxide). Restraints kept it within 21 Å, the anions apart, and each hydrogen on an anion near its face. That potential, with D3's dispersion, laid the sheet on the film and set the stack's height. Then r²SCAN+rVV10 relaxed its atoms for up to about eight steps at Γ, and r²SCAN at one other k-point lined up the sheet and the film's middle by the potentials at their atoms. The insulator's edges are medians over 6 cells of the glass alone, which PET-MAD quenched and r²SCAN relaxed. They are from PBE0 with 1/ε∞ of exact exchange, in one snapshot of PET-MAD's zero-point and 300 K vibrations. The sheet is cut from the 2H crystal, as r²SCAN+rVV10 relaxes that. Its edges are the free sheet's in HSE06, each moved as spin–orbit coupling moves r²SCAN's. The code is our DFT code, but for the crystal, the spin–orbit shifts and the glass's ε∞, which are VASP's.", "check_against_measurements": {"summary": "This method failed its check, against 20 barriers for holes by photoemission on MoS₂ and WS₂ of one or more layers. A change of insulator was 1.31 eV off (root mean square), where 0.5 was allowed and predicting no change gives 1.28. The values were 1.0 eV off, and the worst, one each of TiO₂ and ZnO, 2.5 eV. Three changes of channel on silica were 0.95 eV off, against 0.57. Six conduction edges by internal photoemission were from 0.4 eV too low to 1.4 eV too high. These figures are from before hydrogen was tethered to the anions in the melt. The channel's gap, which the barrier for electrons subtracts, is unchecked, as are the density, the permittivity and the bonds.", "properties": {}}, "caveats": ["The barriers rest on the dipoles of the film's faces, which the potential and the assumed amount of hydrogen set, and the standard errors leave that out. The potential feels no long-range field, and nothing keeps a film unpolarised. So a stack's barriers are for the film's middle, between faces whose own can differ by 2 eV. An insulator that is grown on a sheet may meet it quite differently, and its screening of the sheet's gap isn't included.", "A stack has a gap if r²SCAN gives it over 0.3 eV at its one k-point. The others are averaged in, and the mean is unsound if they are the majority.", "By our own rule, a cell is partly crystallised if its cations' strongest Bragg peak is over half a perfect crystal's. Glassy ones have 0.15 to 0.4 of it, and some lie between.", "The hybrid's gaps of these glasses can miss those of real films by about 2 eV either way. Silica's is 9.9 eV against a measured 8.9 (Afanas'ev and Stesmans, 2000).", "The quick quench leaves defects in some films, such as molecules of water, or silicon with under four anions."], "this_stack": {"electron_barrier_ev": -0.416, "hole_barrier_ev": 2.052, "r2scan_gap_at_one_k_point_ev": 1.447}, "mean_of_all_stacks": {"electron_barrier_ev": -0.256, "hole_barrier_ev": 1.893, "percent_with_a_gap": 100.0}, "partly_crystallised": true, "strongest_bragg_peak_of_the_cations": 0.544, "closest_pair_across_without_hydrogen": {"atoms": "Se–O", "angstrom": 3.1}, "hydrogens_on_no_anion": 0, "oxygens_with_two_or_more_hydrogens": 0, "quench_ps": 14.1, "structure_from_learned_potential": {"lattice_angstrom": [[11.424, 0.0, 0.0], [-5.712, 9.894, 0.0], [0.0, 0.0, 26.195]], "sites_fractional": [["W", 0.1691, 0.6661, 0.0649], ["Se", 0.8363, 0.3335, 0.0018], ["Se", 0.8352, 0.3331, 0.129], ["W", 0.3363, 0.9994, 0.0646], ["Se", 0.0025, 0.6661, 0.0014], ["Se", 0.0032, 0.6669, 0.1287], ["W", 0.1692, 0.1683, 0.0651], ["Se", 0.8351, 0.8325, 0.0024], ["Se", 0.8359, 0.8333, 0.1286], ["W", 0.3357, 0.5001, 0.0653], ["Se", 0.0027, 0.1683, 0.0023], ["Se", 0.0023, 0.167, 0.129], ["W", 0.5025, 0.8329, 0.0648], ["Se", 0.1693, 0.4996, 0.0015], ["Se", 0.1696, 0.5007, 0.1291], ["W", 0.5027, 0.3335, 0.0653], ["Se", 0.1688, 0.0003, 0.0017], ["Se", 0.1684, 0.0, 0.1272], ["W", 0.6683, 0.6658, 0.0654], ["Se", 0.3363, 0.3337, 0.0017], ["Se", 0.3358, 0.3334, 0.1288], ["W", 0.8356, 0.0006, 0.0654], ["Se", 0.5024, 0.6659, 0.0015], ["Se", 0.5023, 0.6669, 0.1288], ["W", 0.6691, 0.1665, 0.0652], ["Se", 0.3359, 0.8328, 0.0011], ["Se", 0.3361, 0.8329, 0.1279], ["W", 0.8364, 0.5002, 0.0654], ["Se", 0.5028, 0.1668, 0.0016], ["Se", 0.5016, 0.1657, 0.1285], ["W", 0.0018, 0.8319, 0.0649], ["Se", 0.6697, 0.4999, 0.002], ["Se", 0.6691, 0.4997, 0.1289], ["W", 0.0028, 0.3344, 0.0657], ["Se", 0.6697, 0.0002, 0.0015], ["Se", 0.6685, 0.9997, 0.1286], ["O", 0.2445, 0.9075, 0.3449], ["Zr", 0.4225, 0.4217, 0.5794], ["O", 0.0202, 0.8561, 0.6128], ["O", 0.5326, 0.3779, 0.4306], ["Zr", 0.4525, 0.3853, 0.3329], ["Nb", 0.7518, 0.7914, 0.7349], ["Nb", 0.9145, 0.5133, 0.6349], ["Zr", 0.5103, 0.4225, 0.8084], ["O", 0.3799, 0.6081, 0.4873], ["Nb", 0.0843, 0.8735, 0.6842], ["O", 0.0613, 0.1076, 0.3565], ["O", 0.604, 0.9923, 0.5897], ["Zr", 0.2941, 0.5678, 0.3241], ["O", 0.4122, 0.4993, 0.7677], ["N", 0.3232, 0.302, 0.5047], ["O", 0.7981, 0.9268, 0.6757], ["Zr", 0.9885, 0.9305, 0.4764], ["O", 0.1582, 0.8909, 0.5229], ["O", 0.085, 0.065, 0.5425], ["N", 0.9125, 0.7674, 0.7236], ["N", 0.1213, 0.4453, 0.3658], ["O", 0.6627, 0.1669, 0.4853], ["Zr", 0.2948, 0.1103, 0.534], ["N", 0.7817, 0.8962, 0.7889], ["O", 0.0639, 0.1433, 0.4584], ["Zr", 0.374, 0.0352, 0.2929], ["N", 0.4769, 0.4549, 0.6581], ["O", 0.6697, 0.801, 0.3479], ["Nb", 0.4689, 0.0331, 0.6294], ["O", 0.2722, 0.6801, 0.2751], ["N", 0.0794, 0.6795, 0.6463], ["Zr", 0.3147, 0.9478, 0.4194], ["O", 0.6538, 0.5256, 0.33], ["Zr", 0.93, 0.4369, 0.518], ["O", 0.9403, 0.0195, 0.8979], ["Zr", 0.2091, 0.1777, 0.7496], ["O", 0.9982, 0.4239, 0.6953], ["N", 0.6086, 0.6351, 0.4298], ["O", 0.676, 0.6095, 0.7697], ["N", 0.3935, 0.4868, 0.2857], ["N", 0.7707, 0.8777, 0.5798], ["O", 0.5546, 0.0582, 0.2858], ["Nb", 0.0353, 0.7759, 0.3768], ["O", 0.7349, 0.3142, 0.3905], ["O", 0.5701, 0.5278, 0.5242], ["O", 0.2734, 0.9339, 0.2326], ["Zr", 0.8138, 0.5592, 0.7476], ["N", 0.9064, 0.1936, 0.3847], ["O", 0.8484, 0.3167, 0.3089], ["Nb", 0.5487, 0.3351, 0.6853], ["O", 0.5825, 0.4763, 0.8777], ["O", 0.2063, 0.3438, 0.6999], ["O", 0.023, 0.1906, 0.6033], ["O", 0.4841, 0.8988, 0.6741], ["N", 0.2727, 0.6219, 0.7355], ["Nb", 0.1131, 0.7391, 0.5673], ["N", 0.3186, 0.3787, 0.3874], ["N", 0.8252, 0.7416, 0.5081], ["N", 0.8633, 0.6583, 0.415], ["O", 0.6325, 0.8738, 0.4921], ["O", 0.4293, 0.0481, 0.5574], ["O", 0.3773, 0.6772, 0.3878], ["O", 0.0901, 0.3946, 0.8047], ["N", 0.0874, 0.0388, 0.6856], ["Zr", 0.9589, 0.9952, 0.6205], ["Zr", 0.1006, 0.3672, 0.6408], ["Nb", 0.7383, 0.6857, 0.3657], ["N", 0.2292, 0.4143, 0.5718], ["N", 0.5809, 0.2079, 0.6512], ["O", 0.3716, 0.2301, 0.594], ["O", 0.7911, 0.0433, 0.2977], ["Nb", 0.8667, 0.0178, 0.3638], ["Zr", 0.1998, 0.5884, 0.4444], ["N", 0.1133, 0.9257, 0.4242], ["Nb", 0.1016, 0.265, 0.3982], ["O", 0.4024, 0.1163, 0.4683], ["O", 0.3977, 0.2167, 0.2973], ["N", 0.6273, 0.3614, 0.7628], ["Zr", 0.5459, 0.9927, 0.5153], ["O", 0.7424, 0.4164, 0.4863], ["O", 0.2893, 0.956, 0.6539], ["Nb", 0.3888, 0.5336, 0.7028], ["O", 0.9455, 0.3812, 0.5991], ["Nb", 0.7308, 0.5801, 0.4703], ["N", 0.9208, 0.5824, 0.5664], ["Nb", 0.5953, 0.2533, 0.4401], ["O", 0.0476, 0.1612, 0.7934], ["Nb", 0.1047, 0.8068, 0.8047], ["Nb", 0.0954, 0.508, 0.7585], ["O", 0.3379, 0.2588, 0.8099], ["Zr", 0.9573, 0.9703, 0.8281], ["Nb", 0.1068, 0.2525, 0.5261], ["Nb", 0.9402, 0.4277, 0.3638], ["O", 0.4984, 0.1108, 0.3824], ["O", 0.994, 0.5958, 0.7834], ["N", 0.1403, 0.6011, 0.5214], ["Zr", 0.6185, 0.8488, 0.6356], ["O", 0.382, 0.2157, 0.7136], ["O", 0.1359, 0.9916, 0.789], ["O", 0.8436, 0.91, 0.4236], ["O", 0.4252, 0.8759, 0.4563], ["O", 0.9591, 0.2719, 0.5153], ["O", 0.9911, 0.5984, 0.3402], ["O", 0.219, 0.8148, 0.849], ["O", 0.9527, 0.7891, 0.8407], ["O", 0.9825, 0.4681, 0.441], ["O", 0.1709, 0.7354, 0.4166], ["N", 0.5043, 0.6789, 0.5836], ["O", 0.2745, 0.574, 0.6429], ["O", 0.1813, 0.392, 0.4618], ["Nb", 0.3961, 0.4466, 0.4556], ["Zr", 0.6881, 0.1426, 0.3408], ["Zr", 0.2777, 0.7536, 0.6775], ["O", 0.5609, 0.7137, 0.6981], ["O", 0.1882, 0.8204, 0.7338], ["Nb", 0.6601, 0.7499, 0.5333], ["O", 0.9176, 0.8167, 0.3354], ["N", 0.3024, 0.7767, 0.5885], ["N", 0.7629, 0.4902, 0.675], ["O", 0.6613, 0.9914, 0.3891], ["Zr", 0.5639, 0.8033, 0.4174], ["Nb", 0.3138, 0.6256, 0.5638], ["H", 0.2165, 0.9358, 0.2059], ["H", 0.2499, 0.738, 0.2557], ["H", 0.7232, 0.9658, 0.2795], ["H", 0.4282, 0.5145, 0.2494], ["H", 0.6596, 0.5539, 0.8918], ["H", 0.618, 0.2699, 0.7713], ["H", 0.0542, 0.2504, 0.8027], ["H", 0.9098, 0.9604, 0.9271]]}, "structure_after_r2scan": {"lattice_angstrom": [[11.424, 0.0, 0.0], [-5.712, 9.894, 0.0], [0.0, 0.0, 26.195]], "sites_fractional": [["W", 0.1648, 0.6763, 0.0682], ["Se", 0.8308, 0.3429, 0.0051], ["Se", 0.8307, 0.3426, 0.1328], ["W", 0.3314, 0.0088, 0.068], ["Se", 0.9975, 0.6754, 0.0044], ["Se", 0.9989, 0.6767, 0.1324], ["W", 0.1641, 0.1774, 0.0682], ["Se", 0.8296, 0.8416, 0.0054], ["Se", 0.8312, 0.8427, 0.1323], ["W", 0.331, 0.5092, 0.0685], ["Se", 0.9978, 0.1779, 0.0049], ["Se", 0.9979, 0.1766, 0.1326], ["W", 0.498, 0.8423, 0.0681], ["Se", 0.1641, 0.5089, 0.0048], ["Se", 0.1646, 0.51, 0.1323], ["W", 0.4969, 0.3418, 0.0687], ["Se", 0.164, 0.0095, 0.0044], ["Se", 0.1636, 0.0099, 0.1306], ["W", 0.6633, 0.6755, 0.069], ["Se", 0.3313, 0.3429, 0.0045], ["Se", 0.3306, 0.3426, 0.1324], ["W", 0.8316, 0.0103, 0.0687], ["Se", 0.4975, 0.6752, 0.0046], ["Se", 0.4969, 0.676, 0.1325], ["W", 0.6641, 0.1762, 0.0688], ["Se", 0.3314, 0.8424, 0.004], ["Se", 0.3324, 0.8423, 0.1315], ["W", 0.8318, 0.5097, 0.069], ["Se", 0.4979, 0.1761, 0.0047], ["Se", 0.4965, 0.1747, 0.1325], ["W", 0.9972, 0.8416, 0.0681], ["Se", 0.6647, 0.5092, 0.0057], ["Se", 0.6639, 0.5088, 0.1326], ["W", 0.9974, 0.3429, 0.0689], ["Se", 0.665, 0.0102, 0.0048], ["Se", 0.6642, 0.009, 0.1323], ["O", 0.2477, 0.9086, 0.3436], ["Zr", 0.4245, 0.4153, 0.5801], ["O", 0.0262, 0.8545, 0.6119], ["O", 0.5392, 0.3758, 0.4371], ["Zr", 0.4357, 0.3798, 0.3256], ["Nb", 0.7602, 0.7929, 0.7342], ["Nb", 0.9219, 0.5157, 0.6342], ["Zr", 0.5212, 0.4281, 0.8108], ["O", 0.3833, 0.604, 0.4842], ["Nb", 0.0924, 0.8756, 0.683], ["O", 0.0566, 0.1013, 0.3548], ["O", 0.6068, 0.9926, 0.5884], ["Zr", 0.2775, 0.5766, 0.3184], ["O", 0.4258, 0.5045, 0.767], ["N", 0.3231, 0.2957, 0.5037], ["O", 0.8052, 0.9294, 0.6745], ["Zr", 0.9852, 0.9241, 0.4751], ["O", 0.1596, 0.8864, 0.5216], ["O", 0.0832, 0.0599, 0.5416], ["N", 0.9218, 0.7704, 0.7237], ["N", 0.1214, 0.4353, 0.3645], ["O", 0.6544, 0.1535, 0.4846], ["Zr", 0.2931, 0.1049, 0.5334], ["N", 0.7916, 0.8979, 0.7881], ["O", 0.063, 0.1376, 0.4577], ["Zr", 0.3647, 0.03, 0.2885], ["N", 0.4875, 0.4558, 0.6574], ["O", 0.666, 0.7956, 0.3465], ["Nb", 0.4765, 0.0394, 0.6284], ["O", 0.2733, 0.6991, 0.2693], ["N", 0.0891, 0.6798, 0.6446], ["Zr", 0.3074, 0.9399, 0.4174], ["O", 0.6374, 0.5173, 0.3262], ["Zr", 0.9336, 0.4341, 0.5175], ["O", 0.9493, 0.0206, 0.8967], ["Zr", 0.222, 0.1802, 0.7491], ["O", 0.0067, 0.4263, 0.6956], ["N", 0.6052, 0.6261, 0.4273], ["O", 0.6839, 0.6125, 0.7697], ["N", 0.3745, 0.4894, 0.2836], ["N", 0.7767, 0.8789, 0.5778], ["O", 0.5475, 0.0557, 0.2841], ["Nb", 0.0214, 0.7546, 0.377], ["O", 0.7351, 0.3063, 0.3912], ["O", 0.5722, 0.5247, 0.5251], ["O", 0.2482, 0.9207, 0.2325], ["Zr", 0.8237, 0.5627, 0.7496], ["N", 0.9047, 0.1892, 0.3866], ["O", 0.8447, 0.3092, 0.3088], ["Nb", 0.5615, 0.3421, 0.6861], ["O", 0.5919, 0.4731, 0.8797], ["O", 0.2177, 0.3469, 0.6992], ["O", 0.0282, 0.1913, 0.6025], ["O", 0.4922, 0.9032, 0.6729], ["N", 0.285, 0.6242, 0.7337], ["Nb", 0.1174, 0.7362, 0.566], ["N", 0.3176, 0.3555, 0.3882], ["N", 0.8226, 0.7337, 0.5049], ["N", 0.8519, 0.6356, 0.4115], ["O", 0.6293, 0.8655, 0.4905], ["O", 0.4322, 0.0494, 0.557], ["O", 0.373, 0.6694, 0.3838], ["O", 0.1001, 0.3976, 0.8038], ["N", 0.0966, 0.0399, 0.6837], ["Zr", 0.9657, 0.9947, 0.6189], ["Zr", 0.1081, 0.3682, 0.6408], ["Nb", 0.7276, 0.6754, 0.3632], ["N", 0.235, 0.4119, 0.5704], ["N", 0.5892, 0.216, 0.6479], ["O", 0.3622, 0.2212, 0.594], ["O", 0.786, 0.0379, 0.2976], ["Nb", 0.8636, 0.0167, 0.3636], ["Zr", 0.2026, 0.5851, 0.4432], ["N", 0.1037, 0.9104, 0.4221], ["Nb", 0.1042, 0.2602, 0.397], ["O", 0.3969, 0.1079, 0.4667], ["O", 0.3857, 0.2109, 0.2909], ["N", 0.635, 0.366, 0.7642], ["Zr", 0.5372, 0.9788, 0.5151], ["O", 0.7461, 0.4107, 0.4875], ["O", 0.2967, 0.9569, 0.6534], ["Nb", 0.3967, 0.5366, 0.7034], ["O", 0.9548, 0.3841, 0.5989], ["Nb", 0.7254, 0.5673, 0.4693], ["N", 0.9245, 0.5827, 0.5655], ["Nb", 0.5918, 0.2425, 0.4399], ["O", 0.0549, 0.1596, 0.7908], ["Nb", 0.1185, 0.8103, 0.8036], ["Nb", 0.1064, 0.5113, 0.7581], ["O", 0.3462, 0.2663, 0.8097], ["Zr", 0.9673, 0.9705, 0.8276], ["Nb", 0.1073, 0.2488, 0.5258], ["Nb", 0.9381, 0.4157, 0.364], ["O", 0.4981, 0.1104, 0.382], ["O", 0.0049, 0.5981, 0.7834], ["N", 0.1445, 0.5991, 0.5206], ["Zr", 0.627, 0.8532, 0.6351], ["O", 0.3933, 0.2162, 0.7134], ["O", 0.1501, 0.995, 0.7877], ["O", 0.8418, 0.9031, 0.4212], ["O", 0.4185, 0.865, 0.4546], ["O", 0.9601, 0.2669, 0.5142], ["O", 0.0023, 0.589, 0.3384], ["O", 0.234, 0.8158, 0.8468], ["O", 0.9655, 0.7915, 0.8393], ["O", 0.986, 0.4642, 0.4408], ["O", 0.1701, 0.7277, 0.4137], ["N", 0.5086, 0.6802, 0.5827], ["O", 0.2773, 0.5743, 0.6406], ["O", 0.1832, 0.3874, 0.4599], ["Nb", 0.3944, 0.4377, 0.455], ["Zr", 0.6797, 0.1351, 0.3395], ["Zr", 0.2878, 0.7564, 0.6762], ["O", 0.5686, 0.715, 0.6961], ["O", 0.1951, 0.8171, 0.7322], ["Nb", 0.6648, 0.7479, 0.5329], ["O", 0.9099, 0.795, 0.3331], ["N", 0.3123, 0.7804, 0.5855], ["N", 0.7743, 0.4938, 0.677], ["O", 0.6548, 0.9848, 0.3882], ["Zr", 0.5574, 0.7951, 0.4158], ["Nb", 0.32, 0.6252, 0.563], ["H", 0.19, 0.9288, 0.2077], ["H", 0.2348, 0.7471, 0.252], ["H", 0.7187, 0.9575, 0.2803], ["H", 0.4093, 0.5154, 0.2471], ["H", 0.6501, 0.5381, 0.9044], ["H", 0.6242, 0.2744, 0.7737], ["H", 0.0586, 0.2453, 0.8014], ["H", 0.8936, 0.9751, 0.9257]]}, "definitions": "The barrier for holes is the channel's valence edge less the insulator's, and that for electrons is the insulator's conduction edge less the channel's. By our own rule, the glass's valence edge passes over one filled level for every 20 anions, which in oxides usually puts it 0.2 to 0.7 eV under the highest, and with nitrogen can put it further. Its conduction edge passes over up to as many empty levels that are spread over fewer than ten atoms.", "run_times": ["r²SCAN and HSE06 on the channel in our DFT code, 2 runs (3 to 12 atoms): 24 to 45 s each on 16 vCPUs (AMD EPYC, Intel Xeon).", "melt, quench and vibrations of the glass with PET-MAD, 6 runs (101 atoms): 1,471 to 3,587 s each on 4 vCPUs (AMD EPYC).", "r²SCAN relaxation of the glass in our DFT code, 6 runs (101 atoms): 143 to 1,300 s each on 16 vCPUs (AMD EPYC, Intel Xeon).", "levels of the glass in our DFT code, once with HSE06 and twice with dielectric-dependent PBE0, 6 runs (101 atoms): 214 to 503 s each on 16 vCPUs (AMD EPYC, Intel Xeon).", "melt and quench of the film with PET-MAD, 16 runs (130 atoms): 1,926 to 2,687 s each on 4 vCPUs (AMD EPYC).", "relaxation of the sheet on the film with PET-MAD and D3, 16 runs (166 atoms): 415 to 777 s each on 4 vCPUs (AMD EPYC).", "r²SCAN+rVV10 relaxation of the stack in our DFT code, 16 runs (166 atoms): 71 to 178 s each on 16 vCPUs (AMD EPYC, Intel Xeon)."]}